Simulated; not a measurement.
{"formula": "WGa4", "space_group": "Im-3m", "property": "band gap", "method": {"name": "HSE06, without phonons or spin–orbit coupling, but for the values that name the coupling", "program": "dft", "known_error": "In our tests HSE06 closed several narrow gaps, of up to 0.3 eV, and an optical one of 0.75 eV. A zero can also be false where the real crystal has a lower symmetry."}, "values": {"band_gap_eV": 0.0, "band_gap_with_spin_orbit_eV": 0.0}, "structure": {"cell": {"a": 5.844}, "sites": [["W", "2a", 0, 0, 0], ["Ga", "8c", 0.25, 0.25, 0.25]], "relaxed_in": "r²SCAN", "starting_structure": "a calculated one from the Alexandria database"}, "ground_state": {"method": "r²SCAN", "program": "dft", "energy_above_hull_meV_per_atom": 0, "band_gap_eV": 0.0, "band_gap_with_spin_orbit_eV": 0.0, "magnetic_order": "none"}, "notes_on_the_results": {"notes": ["The valence and conduction bands overlap, by at least 0.11 eV.", "When HSE06 is made self-consistent with spin–orbit coupling, any gap is still under 0.05 eV."]}, "run_times": {"this_property": ["HSE06 single point with band energies (5 atoms, 6×6×6 k-mesh, bands at 1 k-point): 14 s on 16 vCPUs (AMD EPYC).", "HSE06+SOC single point with band energies (5 atoms, 6×6×6 k-mesh, bands at 2 k-points): 1.7 min on 16 vCPUs (AMD EPYC).", "Together these used 31 vCPU-minutes."]}}